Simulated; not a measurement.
{"material": "amorphous Zr₄₀Hf₃₂Al₂₈ oxide", "family": "amorphous high-κ oxides", "design": {"base": "Al", "second": "Hf", "second_percent": 32, "third": "Zr", "third_percent": 40, "fourth": null, "fourth_percent": 0, "nitrogen": 0}, "nominal_atomic_percent": {"Al": 9.79, "Hf": 11.19, "O": 65.03, "Zr": 13.99}, "method": "The learned potential PET-MAD-S 1.6 cooled 6 melts of about 100 atoms (starting temperature 4200 to 4500 K) at 93 to 99 K/ps, with its pressure corrected to DFT's, to 45% of their starting temperature, and then to 300 K in a few ps. r²SCAN+rVV10 then relaxed each glass's atoms and volume at 0 K. Springs kept the hot anions from pairing. So fast a quench leaves more disorder than a real glass has, and the composition may really crystallise or unmix. VASP then calculated the cells in r²SCAN+rVV10 at one k-point, without spin. A cell counts as relaxed if no force is over 0.15 eV/Å. A learned potential proposes how the ions follow a strain or a field, and directions in which it slides are pinned. That can leave one cell's modulus a fifth too high. The moduli are Voigt's averages, an upper bound. Neighbours are counted within 1.32 times the cation's usual distance to its three nearest anions, and their means are over the cations. The mean bond length averages each kind of bond's median. The formation energy is from the elements' crystals and molecules, whose runs had their own cutoff and k-meshes, with no correction. The electrons' responses are plain r²SCAN's. The spectrum is of independent electrons on a finer mesh, with the empty bands raised by HSE06's shift. Tauc's line is fitted where α is 30,000 to 200,000 per cm, and no gap is given where it ends well below the cells' lowest transitions. The index is at 633 nm, from ε∞ in a finite field, with that spectrum's dispersion.", "check_against_measurements": {"summary": "Against measurements on dense films and bulk glasses of oxides and oxynitrides, this method's mean error, and its root-mean-square error in a change, were: density 1% low and 5% (45 cases); Young's modulus 18% low and 21% (29 cases); index 1% high and 3% (34 cases); dielectric constant κ 3% low and 37% (76 cases); Tauc gap 13% low and 23% (31 cases, and 1 with no value). Over amorphous materials of all sorts, they were 1% high and 2% for 50 bond lengths, and 1% high and 13% for 53 coordination numbers. No formation energy or thermal conductivity was compared.", "properties": {"density": {"bar": "met", "least_change_taken_as_resolved": "12%"}, "Young's modulus": {"bar": "missed, with an error in a change of 21% (23% among films), against a bar of 11% and 64% for predicting no change", "least_change_taken_as_resolved": "26%"}, "refractive index": {"bar": "missed, with an error in a change of 4.1% among films, against a bar of 3.5% and 19% for predicting no change", "least_change_taken_as_resolved": "7%"}, "dielectric constant κ": {"bar": "missed, with an error in a change of 37% (45% among films), against a bar of 15% and 90% for predicting no change", "least_change_taken_as_resolved": "57%"}, "Tauc gap": {"bar": "missed, with an error in a change of 23%, against a bar of 9% and 39% for predicting no change", "least_change_taken_as_resolved": "26%"}, "mean bond length": {"bar": "missed, with an error in a change of 2.7% among films, against a bar of 2% and 22% for predicting no change", "least_change_taken_as_resolved": "4%"}, "mean coordination number": {"bar": "missed, with an error in a change of 13% (15% among films), against a bar of 10% and 69% for predicting no change", "least_change_taken_as_resolved": "17%"}}}, "known_limit": "In the comparison with measurements, five of nine films with much La or Zr had a calculated κ of 1.6 to 1.8 times the measured one, though two of LaLuO₃ had a third too little. So a rise in κ that comes from adding either may not be real.", "density_g_per_cm3": {"mean": 6.392, "standard_error": 0.075, "cells": 6}, "youngs_modulus_gpa": {"mean": 146.974, "standard_error": 4.197, "cells": 6}, "refractive_index": {"mean": 2.052, "standard_error": 0.016, "cells": 4}, "static_dielectric_constant": {"mean": 18.692, "standard_error": 1.191, "cells": 4}, "tauc_gap_ev": {"mean": 5.34, "standard_error": 0.009, "cells": 4}, "mean_coordination": {"mean": 5.995, "standard_error": 0.072, "cells": 6}, "mean_bond_length_angstrom": {"mean": 2.058, "standard_error": 0.007, "cells": 6}, "formation_energy_ev_per_atom": {"mean": -3.566, "standard_error": 0.005, "cells": 6}, "reuss_lower_bound_on_youngs_modulus_gpa": 128.509, "neighbours": {"Al": {"O": {"number": 4.783, "median_distance_angstrom": 1.833}}, "Hf": {"O": {"number": 6.388, "median_distance_angstrom": 2.108}}, "O": {"Al": {"number": 0.732, "median_distance_angstrom": 1.833}, "Hf": {"number": 1.092, "median_distance_angstrom": 2.108}, "Zr": {"number": 1.403, "median_distance_angstrom": 2.137}}, "Zr": {"O": {"number": 6.548, "median_distance_angstrom": 2.137}}}, "spectrum": {"note": "Near and below the gap it includes the defect states that so fast a quench leaves.", "photon_energy_ev": [4.3, 4.8, 5.3, 5.8, 6.3, 6.8, 7.3, 7.8, 8.3], "epsilon_2": [0.0, 0.0, 0.029, 0.313, 1.213, 2.409, 3.605, 4.434, 4.965]}, "notes_on_the_results": {"remarks": ["HSE06's highest filled and lowest empty levels at Γ, which may be a defect's, lie 5.03, 5.19, 5.28, 5.18 eV apart in the cells. It puts the six levels on each side of the gap 1.15 eV further apart, on average, than r²SCAN does.", "Tauc's line is fitted to the cells' mean r²SCAN spectrum of independent electrons, raised by that much, where α is 30,000 to 200,000 cm⁻¹. α first reaches 10,000 cm⁻¹ at 5.50 eV and 100,000 cm⁻¹ at 6.15 eV.", "The cells' own indices are 2.071, 2.069, 2.066, 2.003, and those cells' mean density is 6.436 g/cm³."]}, "run_times": ["melt and quench on the learned potential PET-MAD-S 1.6 (with VASP's single points, to correct its pressure), 6 runs (100 to 103 atoms): 8,563 to 9,561 s each on 4 vCPUs (AMD EPYC).", "r²SCAN+rVV10 relaxation in VASP, 6 runs (100 to 103 atoms): 291 to 661 s each on 16 vCPUs (AMD EPYC, Intel Xeon).", "r²SCAN response to a field in VASP, 4 runs (100 to 103 atoms): 1,400 to 1,988 s each on 16 vCPUs (AMD EPYC).", "r²SCAN+rVV10 force constants in VASP, 4 runs (100 to 103 atoms): 592 to 829 s each on 16 vCPUs (AMD EPYC, Intel Xeon).", "r²SCAN+rVV10 elastic constants in VASP, 6 runs (100 to 103 atoms): 756 to 1,063 s each on 16 vCPUs (AMD EPYC, Intel Xeon).", "HSE06 levels in VASP, 4 runs (100 to 103 atoms): 240 to 320 s each on 16 vCPUs (AMD EPYC).", "r²SCAN optical spectrum in VASP, 4 runs (100 to 103 atoms): 515 to 825 s each on 16 vCPUs (AMD EPYC, Intel Xeon)."]}